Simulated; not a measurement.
{"what": "the Cl 2p, Ti 2p, Hf 4f and O 1s XPS lines at a defect", "defect": "interstitial Cl", "place": "1.5 Å from the electrode's outer plane at interface 1", "stack": "orthorhombic Hf₀.₅Zr₀.₅O₂ between TiN(111) electrodes with 5.6 more O per nm²", "series": ["XPS lines: Interstitials at interface 1, in a stack of orthorhombic Hf₀.₅Zr₀.₅O₂ between TiN(111) electrodes with 5.6 more O per nm², by the element"], "model": "The clean cell has 374 atoms and an area of 160 Å², with sides of 15.2 and 10.5 Å. It repeats the electrode and the oxide with no vacuum, so it's a shorted capacitor with two interfaces, whose outer planes of metal are 18.1 Å apart. The electrode is 7 atomic planes of rock-salt TiN(111), ending in Ti. It's strained by +1.6% and +1.3% in the plane, to fit the oxide, which has r²SCAN's lattice. The oxide has 9 O atoms beyond its formula for each interface. Its interior is polarised across the layers, from interface 2 towards interface 1, and its planes of Hf and Zr alternate. From interface 1 to 2, its planes of 12 cations have 20, 24, 25, 24, 24, 24 and 21 O atoms before, between and after them. The oxide's first layer at interface 1 is polarised the other way, which makes a head-to-head wall about 5 Å in, with an extra O atom. The learned potential PET-MAD annealed its faces from 2200 K, with springs that kept the electrode whole and the layers from mixing. r²SCAN took the lowest of 3 such stacks, tried 14 local disturbances on it (none of the last round lowered it by over 0.06 eV), and relaxed its atoms and period. It is one model, and a real interface has many structures. The Zr atoms at the head-to-head wall can trap electrons, which then count in the charge state of a defect beside them.", "method": "XPS binding energies by ΔSCF in VASP 6.6.1, with plane waves to 420 eV and PAW potentials, in the meta-GGA r²SCAN, the meta-GGA LAK and the GGA PBEsol, each self-consistent. A binding energy is the total energy with one core electron taken from one atom, less the ground state's, with the atoms held. The valence electrons relax about the hole. The hole is spherical and has no spin, and the other core electrons are frozen, so there are no multiplets, spin–orbit splittings, satellites or widths. The structures were relaxed beforehand in our DFT code's r²SCAN. The runs have the one k-point (¼, ¼, 0), 0.2 eV of Gaussian smearing and no spin. The electron goes to the Fermi level, so the cell stays neutral. The hole's periodic images are removed by this study's own model of a Gaussian charge between grounded plates, with the oxide's calculated optical permittivity. The metal's electrons screen the hole, partly on its own atom, whose gain is counted in the bands within about 1 eV of the Fermi level. Holes are made only in the metal and within about 5.5 Å of it, since in so small a cell a further one and its images can pull the oxide's conduction band down to the Fermi level. The defect has the lowest form that a search found near its site, from starts that were built by rule or proposed by learned potentials. It's named as it was built, and its bonds show what it became. Only a few of the added and near atoms have a hole. Most near ones were picked for a bond to an added atom or for the largest change of their potential in our DFT code, so they aren't typical. The Fermi level sets its charge. Its own images are removed by that model too, with the static permittivity and a charge that is fitted to the far atoms' levels. The PAW files are Cl_GW, Hf_sv_GW, N, O, Ti_sv and Zr_sv. Where mixing didn't settle, a run went on by direct minimisation, and any error from FEXCP is that first try's.", "known_errors": "Against measurements, this study's HSE06 values (r²SCAN's at metals) were off on average by 0.32 eV (28.4%) in 55 shifts of atoms at interfaces or defects (with the right sign in 50 of the 51 of 0.3 eV or more), 0.33 eV (12.1%) in 16 shifts between layers (with the right sign in 16 of the 16 of 0.3 eV or more) and 0.42 eV (42% of a typical shift of 1 eV) in 38 lines counted from another element's or from a metal's Fermi level. Our marks are 25% with nine right signs in ten for each of the first two groups, and 0.5 eV for the third. By those, the first misses. Without GeO₂'s values, whose miss led us to change Ge's PAW file, the first group was 0.29 eV (26.6%) off, and the first misses. 49 more measured values have no calculated one. A measured peak's assignment to a bonding is itself often inferred, and some were measured on another shell, as Ga's and Ge's 3d. Of the shifts in the first two groups, O's 12 were 0.50 eV (32.1%) off. As a test of the frozen core, HSE06's shifts between gas molecules were set against all-electron ΔSCF in PySCF: Cl 2p was, on average over 2 shifts, 0.04 eV (4%) too large; Ti 2p was, in one shift, 0.29 eV (7%) too large; Hf 4f was, on average over 3 shifts, 0.29 eV (21%) too large; O 1s was, on average over 15 shifts, 0.02 eV (1%) off. The oxide's binding energies include this model's interface dipole, and are probably too high: against 18 measurements, such stacks' barriers for electrons in our DFT code's HSE06 were 0.8 eV off on average (25%) with oxidised interfaces and 1.3 eV (42%) with stoichiometric ones, mostly too low. In r²SCAN, in two stacks on Ru, a 4 × 4 mesh of k-points lowered the metal's line by 0.12 to 0.13 eV, which can be most of a metal atom's shift, and six of the oxide's by up to 0.06 eV (6% of a shift of 1 eV). In four stacks, twice the area moved eight of the oxide's lines by −0.07 to +0.12 eV. It raised most those whose hole draws part of an electron into the oxide, as happens where the barrier is low. ", "notes": ["With the defect, O357 lies 2.9 Å from its own site in the clean stack; the added Cl375 has taken the site of O357; 10 bonds beyond the defect's own atoms have formed or broken, so the changes include a rearrangement of the stack.", "The oxide's first layer at interface 1 is polarised the other way, which makes a head-to-head wall about 5 Å in, with an extra O atom. The Zr atoms at the head-to-head wall can trap electrons, which then count in the charge state of a defect beside them.", "No value is given where the hole and its periodic images pull an empty level of the oxide down to the Fermi level, and so draw electrons from the metal, which sudden photoemission need not do. That is so in r²SCAN, LAK and PBEsol for Hf299 in the clean stack, Hf303 in the clean stack, Hf308 in the clean stack, O186 in the clean stack, O174 in the clean stack and O357 with the defect.", "A hole within 3.5 Å of the metal can take much of an electron from it. Its value is then that of this well-screened state, which lies up to about 1 eV under the poorly screened one, may hold only part of the line's intensity, and doesn't count in a mean line. That is so in r²SCAN, LAK and PBEsol for Hf162 in the clean stack and Hf162 with the defect."], "conventions": "A shift is positive where the binding energy is higher, and counts from a layer's mean line in the clean stack: Ti 2p from that of the electrode and Hf 4f and O 1s from that of the orthorhombic Hf₀.₅Zr₀.₅O₂. A mean line is that of the layer's regular inner atoms, with their mean initial state and the mean screening of up to three of them. In the oxide they are those 3 to 5.5 Å from the metal, which screens them more than it would a thick film, and so unevenly that this zero is uncertain by a few tenths of an eV. A shift's initial-state part is that of the core's Kohn–Sham level in the ground state, and its final-state part is the rest, which comes from how the hole is screened. Each binding energy is calculated as a difference from the same line in a gas, and put on an absolute scale by the measured Cl 2p₃/₂ at 207.22 eV in HCl (as given in Jolly, Lawrence Berkeley Laboratory report LBL-2565, 1974, on an old scale that is probably about 0.2 eV low), Ti 2p₃/₂ at 465.4 eV in TiCl₄ (as given in Kahk, Faraday Discuss., 236, 364, 2022) and O 1s at 539.9 eV in H₂O (as given in Huang, J. Chem. Theory Comput., 20, 7990, 2024). A shift uses no measured value. Bader charges are our DFT code's, in r²SCAN, without the hole. Atoms keep their numbers in the clean stack. A depth counts from the plane that divides two layers, which an interface's own atoms can lie on either side of. Added atoms follow the last. A change is an atom's binding energy with the defect, less its own in the clean stack. Places in Å count from the defect's centre, with z across the layers.", "mean_lines_of_the_clean_stack": [{"line": "Ti 2p", "layer": "electrode", "inner_atoms": 40, "of_which_a_hole_counts_in_the_mean": 1, "shift_eV": "the zero", "Ti 2p₃/₂ binding energy from the Fermi level, eV": {"r²SCAN": 455.15, "LAK": 455.02, "PBEsol": 455.59}, "standard_deviation_of_their_initial_state_shifts_in_PBEsol_eV": 0.03}, {"line": "Hf 4f", "layer": "orthorhombic Hf₀.₅Zr₀.₅O₂", "inner_atoms": 12, "of_which_a_hole_counts_in_the_mean": 0, "shift_eV": "the zero", "standard_deviation_of_their_initial_state_shifts_in_PBEsol_eV": 0.11}, {"line": "O 1s", "layer": "orthorhombic Hf₀.₅Zr₀.₅O₂", "inner_atoms": 49, "of_which_a_hole_counts_in_the_mean": 1, "shift_eV": "the zero", "O 1s binding energy from the Fermi level, eV": {"r²SCAN": 531.78, "LAK": 531.75, "PBEsol": 531.77}, "standard_deviation_of_their_initial_state_shifts_in_PBEsol_eV": 0.37, "part of the line that is screening by the other layers, in the continuum model, eV": -0.31}], "the_same_atoms_in_the_clean_stack": [{"atom": "Ti129", "place": "in the electrode's outer plane at interface 1", "bonds_angstrom": {"N108": 2.052, "N112": 2.059, "N109": 2.07, "O364": 2.107, "O147": 2.306, "O357": 2.359}, "bader_charge": 1.75, "Ti 2p shift, eV": {"r²SCAN": -0.22, "LAK": -0.25, "PBEsol": -0.18}, "parts_of_PBEsol's_shift_eV": {"initial_state": 0.05, "final_state": -0.23}, "Ti 2p₃/₂ binding energy from the Fermi level, eV": {"r²SCAN": 454.93, "LAK": 454.77, "PBEsol": 455.41}}, {"atom": "Hf162", "place": "2.8 Å into the orthorhombic Hf₀.₅Zr₀.₅O₂ from the electrode's outer plane at interface 1", "bonds_angstrom": {"O176": 1.996, "O172": 2.09, "O150": 2.104, "O151": 2.146, "O185": 2.191, "O364": 2.225, "O357": 2.349}, "bader_charge": 2.68, "Hf 4f binding energy from the Fermi level, less that of gaseous HfF₄ from the vacuum, eV": {"r²SCAN": -8.18, "LAK": -8.02, "PBEsol": -8.2}, "its_gain_of_electrons_with_the_hole_in_r²SCAN": 0.69}, {"atom": "O357", "place": "1.5 Å outside the electrode's outer plane at interface 1", "bonds_angstrom": {"Ti132": 2.13, "Hf159": 2.218, "Ti128": 2.329, "Hf162": 2.349, "Ti129": 2.359}, "bader_charge": -1.44, "O 1s shift, eV": {"r²SCAN": -0.23, "LAK": -0.19, "PBEsol": -0.22}, "parts_of_PBEsol's_shift_eV": {"initial_state": 0.31, "final_state": -0.53}, "O 1s binding energy from the Fermi level, eV": {"r²SCAN": 531.55, "LAK": 531.56, "PBEsol": 531.55}}], "with_the_defect": [{"place": "1.5 Å into the orthorhombic Hf₀.₅Zr₀.₅O₂ from the electrode's outer plane at interface 1", "new_bonds_angstrom": {"Ti128–Cl375": 2.45, "Ti129–Cl375": 2.45, "Ti132–Cl375": 2.5, "Hf158–O357": 2.16, "Hf159–Cl375": 2.57, "Hf162–Cl375": 2.63, "O181–Zr191": 2.41, "O181–Hf230": 2.36, "Zr194–O357": 2.28, "Zr195–O357": 2.26}, "broken_bonds_angstrom": {"Ti128–O357": 3.86, "Ti129–O357": 4.73, "Ti132–O357": 4.94, "Hf159–O181": 4.43, "Hf162–O357": 3.86}, "atoms_with_a_hole": [{"atom": "Cl375", "which": "added", "place": "1.5 Å into the orthorhombic Hf₀.₅Zr₀.₅O₂ from the electrode's outer plane at interface 1", "bonds_angstrom": {"Ti128": 2.448, "Ti129": 2.452, "Ti132": 2.502, "Hf159": 2.568, "Hf162": 2.625}, "bader_charge": -0.82, "Cl 2p₃/₂ binding energy from the Fermi level, eV": {"r²SCAN": 201.6, "LAK": 201.74, "PBEsol": 201.41}, "its_gain_of_electrons_with_the_hole_in_r²SCAN": 0.05}, {"atom": "Ti129", "which": "bonded to the added Cl", "place": "in the electrode's outer plane at interface 1", "bonds_angstrom": {"N109": 1.993, "N108": 2.072, "N112": 2.082, "O364": 2.166, "O147": 2.274, "Cl375": 2.452}, "bader_charge": 1.65, "Ti 2p shift, eV": {"r²SCAN": -0.55, "LAK": -0.59, "PBEsol": -0.48}, "parts_of_PBEsol's_shift_eV": {"initial_state": -0.34, "final_state": -0.14}, "Ti 2p₃/₂ binding energy from the Fermi level, eV": {"r²SCAN": 454.6, "LAK": 454.44, "PBEsol": 455.12}, "change_eV": {"r²SCAN": -0.33, "LAK": -0.34, "PBEsol": -0.3}, "parts_of_PBEsol's_change_eV": {"initial_state": -0.39, "final_state": 0.09}}, {"atom": "Hf162", "which": "bonded to the added Cl", "place": "2.9 Å into the orthorhombic Hf₀.₅Zr₀.₅O₂ from the electrode's outer plane at interface 1", "bonds_angstrom": {"O176": 2.0, "O151": 2.041, "O150": 2.073, "O185": 2.098, "O172": 2.111, "O364": 2.344, "Cl375": 2.625}, "bader_charge": 2.65, "Hf 4f binding energy from the Fermi level, less that of gaseous HfF₄ from the vacuum, eV": {"r²SCAN": -8.24, "LAK": -8.06, "PBEsol": -8.26}, "its_gain_of_electrons_with_the_hole_in_r²SCAN": 0.76, "change_eV": {"r²SCAN": -0.06, "LAK": -0.05, "PBEsol": -0.05}, "parts_of_PBEsol's_change_eV": {"initial_state": 0.02, "final_state": -0.07}}, {"atom": "O357", "which": "2.7 Å from the defect's centre", "place": "3.8 Å into the orthorhombic Hf₀.₅Zr₀.₅O₂ from the electrode's outer plane at interface 1", "bonds_angstrom": {"Hf158": 2.158, "Hf159": 2.171, "Zr195": 2.258, "Zr194": 2.283}, "bader_charge": -1.35}], "near_atoms_angstrom": {"Cl375": [0.0, 0.0, 0.0], "Ti128": [-1.61, -0.93, -1.59], "Ti129": [0.04, 1.85, -1.61], "Ti132": [1.67, -1.06, -1.54], "Hf159": [-0.26, -2.1, 1.45], "Hf162": [2.09, 0.77, 1.39], "O357": [-1.46, -0.47, 2.23], "O172": [1.2, -0.95, 2.24], "O364": [1.45, 2.47, -0.09], "O176": [0.57, 1.68, 2.31], "O147": [-1.55, 2.53, -0.14], "O359": [-2.99, 0.09, -0.3], "N112": [1.58, 0.81, -2.56], "N108": [-1.47, 0.85, -2.62], "N111": [0.04, -1.78, -2.58], "O360": [1.39, -2.84, -0.02], "O150": [3.23, -0.19, -0.06]}, "PBEsol's initial-state changes of the near atoms' lines, with no hole, eV": {"Ti128 2p": -0.32, "Ti129 2p": -0.39, "Ti132 2p": -0.29, "Hf159 4f": -0.01, "Hf162 4f": 0.02, "O357 1s": 0.1, "O172 1s": -0.01, "O364 1s": 0.06, "O176 1s": 0.09, "O147 1s": -0.03, "O359 1s": 0.1, "N112 1s": -0.04, "N108 1s": 0.0, "N111 1s": 0.04, "O360 1s": 0.09, "O150 1s": 0.07}}], "agreement_of_the_functionals_on_the_changes": {"margin": 0.1, "all methods": {"on_each_atom's_sign": {"agree": 1, "disagree": 0, "too_close_to_tell": 1}, "on_each_pair's_order": {"agree": 1, "disagree": 0}}, "LAK against r²SCAN": {"on_each_atom's_sign": {"agree": 1, "disagree": 0, "too_close_to_tell": 1}, "on_each_pair's_order": {"agree": 1, "disagree": 0}, "mean_difference": 0.0, "mean_absolute_difference_as_percent_of_the_mean_size": 5.1, "mean_absolute_difference_in_changes_between_atoms_as_percent_of_their_mean_size": 7.4}, "PBEsol against r²SCAN": {"on_each_atom's_sign": {"agree": 1, "disagree": 0, "too_close_to_tell": 1}, "on_each_pair's_order": {"agree": 1, "disagree": 0}, "mean_difference": 0.02, "mean_absolute_difference_as_percent_of_the_mean_size": 10.3, "mean_absolute_difference_in_changes_between_atoms_as_percent_of_their_mean_size": 7.4}}, "median minutes for one hole on 32 CPUs, with each functional starting from the last one's orbitals": {"PBEsol": 30.9, "r²SCAN": 27.5, "LAK": 25.5}, "run_times": ["single points of the ground state in VASP, in PBEsol, then r²SCAN, then LAK, 2 runs (374 to 375 atoms): 4,007 to 4,543 s each on 32 vCPUs (AMD EPYC).", "single points with a core hole in VASP, in PBEsol, then r²SCAN, then LAK, 14 runs (374 to 375 atoms): 2,903 to 10,112 s each on 32 vCPUs (AMD EPYC, Intel Xeon)."]}